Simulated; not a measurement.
{"formula": "NaNbN2", "space_group": "R-3m", "property": "elastic stiffness", "method": {"name": "r²SCAN, from the stresses under strains of about 1% with the atoms relaxed, at 0 K", "program": "dft", "known_error": "In our tests of r²SCAN on semiconductors and insulators without moments, the bulk modulus was typically 6% from the measured one (167 crystals), and the shear modulus 4%, mostly too high (57)."}, "notes": ["The constants are the independent ones, in Voigt's notation, with x along a and y in the plane of a and b.", "The first three moduli are a polycrystal's, as Hill's means of Reuss's and Voigt's bounds, and they give the sound speeds and the Debye temperature. The hydrostatic bulk modulus is a single crystal's, in the limit of zero pressure. The minimum conductivity is Cahill's estimate of what vibrations alone would carry in the same solid fully disordered, at high temperature, and isn't the crystal's.", "An elastically stable crystal can still have unstable vibrations.", "The remaining notes are on the crystal's structure and ground state.", "A real form can lie above another if it is made at high pressure or temperature. DFT can also misrank two forms, as r²SCAN puts rutile above anatase, and hcp Co above bcc.", "The gap in r²SCAN is typically 20 to 30% too narrow, by our tests."], "structure": {"cell": {"a": 3.126, "c": 16.883}, "sites": [["Na", "3a", 0, 0, 0], ["Nb", "3b", 0, 0, 0.5], ["N", "6c", 0, 0, 0.2312]], "relaxed_in": "r²SCAN", "starting_structure": "a calculated one from the Materials Project"}, "values": {"bulk_modulus_GPa": 143, "shear_modulus_GPa": 103, "young_modulus_GPa": 249, "poisson_ratio": 0.21, "elastically_stable": true, "elastic_constants_GPa": {"C11": 424, "C12": 87.9, "C13": 38.0, "C33": 206, "C44": 57.6, "C14": 2.3}, "density_g_per_cm3": 5.02, "hydrostatic_bulk_modulus_GPa": 133, "bulk_modulus_bounds_GPa": [133, 154], "shear_modulus_bounds_GPa": [89.9, 116], "universal_anisotropy_index": 1.6, "bulk_over_shear_modulus": 1.39, "young_moduli_along_x_y_z_GPa": [401, 401, 200], "linear_compressibilities_along_x_y_z_per_TPa": [1.64, 1.64, 4.25], "longitudinal_sound_speed_km_per_s": 7.48, "transverse_sound_speed_km_per_s": 4.53, "mean_sound_speed_km_per_s": 5.01, "debye_temperature_K": 653, "minimum_lattice_thermal_conductivity_W_per_m_K": 1.8}, "ground_state": {"method": "r²SCAN", "program": "dft", "energy_above_hull_meV_per_atom": 12, "magnetic_order": "none"}, "notes_on_the_results": {"notes": ["The remaining notes are on the crystal's structure and ground state.", "The crystal lies 12 meV per atom above another structure of this formula, one from our own calculations in space group P2/c."]}, "run_times": {"this_property": ["r²SCAN relaxation in a fixed cell for the elastic constants (4 atoms, 400 k-points, 3 steps): 5 s on 16 vCPUs (AMD EPYC).", "r²SCAN relaxation in a fixed cell for the elastic constants, 4 runs (4 atoms, 400 k-points): from 4 s (1 step) to 9 s (3 steps) on 4 vCPUs, summing to 24 s.", "Together these used 2.9 vCPU-minutes."]}}